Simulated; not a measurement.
{"formula": "Sr3YSn12", "space_group": "P4/mmm", "property": "electric field gradients and quadrupole couplings", "method": {"name": "r²SCAN", "program": "dft", "known_error": "In our tests on 74 crystals, 83 quadrupole couplings of various elements lay typically 10% from the measured ones, and within 25% four times in five, though small ones can be far off."}, "notes": ["Spin–orbit coupling is left out, which can move the gradients at and beside Sn. In our tests it moved some heavy elements' by next to nothing, and Bi's in Bi₂Se₃ by over half.", "The remaining notes are on the crystal's structure and ground state.", "r²SCAN puts grey tin, the reference for Sn, about 0.1 eV per atom too far below white tin, the metal (against the real difference in Mehl et al., arXiv:2010.07168). So a metal's formation energy can be about 0.1 eV too high for each Sn atom, as our fit to measured intermetallics also finds, with a wide scatter. That changes its energy above the hull only where elemental Sn is a competing phase."], "caution": "Some of these results are doubtful; see the notes after them.", "values": {"sites": null}, "structure": {"cell": {"a": 4.812, "c": 19.177}, "sites": [["Sr", "1a", 0, 0, 0], ["Sr", "2g", 0, 0, 0.255], ["Y", "1b", 0, 0, 0.5], ["Sn", "1c", 0.5, 0.5, 0], ["Sn", "1d", 0.5, 0.5, 0.5], ["Sn", "2h", 0.5, 0.5, 0.2506], ["Sn", "4i", 0, 0.5, 0.1267], ["Sn", "4i", 0, 0.5, 0.3808]], "relaxed_in": "r²SCAN", "starting_structure": "a calculated one from the Alexandria database"}, "ground_state": {"method": "r²SCAN", "program": "dft", "energy_above_hull_meV_per_atom": 78, "magnetic_order": "none"}, "notes_on_the_results": {"notes": ["The gradients are for atoms at rest. Vzz is the tensor's principal value of largest size, in 10²¹ V/m², and η its asymmetry. C_Q is the size of eQVzz/h, for ⁸⁷Sr, which has spin 9/2 and Q = +305 mb (Stone, IAEA, INDC(NDS)-0833, 2021). A site's number counts its element's sites in the structure's order. None is given as a value, since a gradient at Sr didn't settle.", "The gradient at Sr1 didn't settle, since its Vzz of about +0.06 changes by 0.10 on a coarser mesh of k-points.", "At Sr2, Vzz = +0.68 along c and η = 0, so ⁸⁷Sr has C_Q = 5.05 MHz and its highest NQR line at 0.841 MHz. A coarser mesh of k-points changes it by 13%.", "Vzz at other sites: Y −1.87, Sn1 +14.8, Sn2 +12.2, Sn3 +15.1, Sn4 +13.5, Sn5 +16.1.", "At another element's site that isn't called unsure, a coarser mesh of k-points may change the gradient by up to a quarter, or by 0.04 × 10²¹ V/m² where it is small."]}, "run_times": {"this_property": ["r²SCAN single point with electric field gradients (16 atoms, 484 k-points): 11 s on 16 vCPUs (AMD EPYC).", "r²SCAN single point with electric field gradients (16 atoms, 200 k-points): 43 s on 4 vCPUs (Intel Xeon).", "Together these used 5.8 vCPU-minutes."]}}